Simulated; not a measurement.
{"formula": "CrRu2Ir5", "space_group": "Fmm2", "property": "Mössbauer parameters", "of": {"nucleus": "193Ir"}, "method": {"name": "r²SCAN", "program": "dft", "known_error": "These runs use the DFT code's usual PAW data, as the ground state did."}, "notes": ["The hyperfine field rests on the calculated magnetic order, leaves out its orbital and dipolar parts, which can be as large, and isn't given as a value. It has hardly been tested at this nucleus, and may be several times off.", "Spin–orbit coupling is left out, which can move the gradients at and beside Ir. In our tests it moved some heavy elements' by next to nothing, and Bi's in Bi₂Se₃ by over half.", "The gradients are those of the magnetic state, whose order, uneven filling of the orbitals or slight distortion can give a site a gradient or an asymmetry that the structure's symmetry forbids.", "The remaining notes are on the crystal's structure and ground state.", "r²SCAN puts the magnetic metals Cr, Fe and Co too low in energy beside many of their compounds, so one that has been made can seem unstable, most of all where that element is among its competing phases.", "r²SCAN can give a metal moments that are too large, or that the real one lacks, and can choose the wrong order."], "caution": "Some of these results are doubtful; see the notes after them.", "values": {"sites": {"Ir1": {"isomer_shift_mm_per_s": 0.55, "quadrupole_splitting_mm_per_s": 0.15, "Vzz_1e21_V_per_m2": 0.96, "asymmetry": 0.06, "Vzz_axis": "along b", "contact_hyperfine_field_T": null}, "Ir2": {"isomer_shift_mm_per_s": 0.57, "quadrupole_splitting_mm_per_s": -0.35, "Vzz_1e21_V_per_m2": -2.25, "asymmetry": 0.07, "Vzz_axis": "at 21° to its shortest bond (to Cr)", "contact_hyperfine_field_T": null}, "Ir3": {"isomer_shift_mm_per_s": 0.63, "quadrupole_splitting_mm_per_s": 0.26, "Vzz_1e21_V_per_m2": 1.67, "asymmetry": 0.1, "Vzz_axis": "towards a neighbouring Ir", "contact_hyperfine_field_T": null}}, "mean_isomer_shift_mm_per_s": 0.59}, "structure": {"cell": {"a": 5.43, "b": 8.661, "c": 9.416}, "sites": [["Cr", "4a", 0, 0, 0], ["Ru", "8c", 0, 0.2503, 0.1666], ["Ir", "4a", 0, 0, 0.5014], ["Ir", "8b", 0.25, 0.25, 0.4174], ["Ir", "8d", 0.2491, 0, 0.7483]], "relaxed_in": "r²SCAN", "starting_structure": "a calculated one from the Alexandria database"}, "ground_state": {"method": "r²SCAN", "program": "dft", "energy_above_hull_meV_per_atom": 33, "magnetic_order": "antiferromagnetic"}, "notes_on_the_results": {"notes": ["The parameters are for atoms at rest. Velocities are for the γ ray of 73 keV. The splitting has the sign of eQVzz, for the ground level's tabulated quadrupole moment Q of +751 mb (Stone, IAEA, INDC(NDS)-0833, 2021). A site's number counts its element's sites in the structure's order.", "At Ir1, a coarser mesh of k-points changes the quadrupole splitting by 0.03 mm/s.", "At Ir1 the calculation gives a contact hyperfine field of size 24.0 T.", "At Ir2, a coarser mesh of k-points changes the quadrupole splitting by 0.04 mm/s.", "At Ir2 the calculation gives a contact hyperfine field of zero.", "At Ir3, a coarser mesh of k-points changes the quadrupole splitting by 0.02 mm/s.", "At Ir3 the calculation gives a contact hyperfine field of size 20.9 T.", "By Löwdin's projections in the DFT code, Ir1's d orbitals hold 7.83 electrons, and dxy + dx²−y² − (dxz + dyz)/2 − dz² is +0.10, with z along the axis of Vzz; Ir2's d orbitals hold 7.86 electrons, and dxy + dx²−y² − (dxz + dyz)/2 − dz² is −0.09, with z along the axis of Vzz; Ir3's d orbitals hold 7.84 electrons, and dxy + dx²−y² − (dxz + dyz)/2 − dz² is +0.02, with z along the axis of Vzz. These counts move charge from anions to cations, so they compare only between sites with like neighbours, and to about 0.03 electron. A positive imbalance makes Vzz more positive, but uneven p orbitals, which aren't counted, often outweigh it.", "The isomer shift is against Ir metal, from the density at the nucleus by a straight line that is fitted to the measured shifts of 7 sites. So few sites make the known error itself unsure, and five of them are complex ions, which we calculated in salts of our own choice."]}, "run_times": {"this_property": ["r²SCAN single point with electric field gradients (16 atoms, 1,008 k-points, spin-polarised): 5.0 min on 16 vCPUs (Intel Xeon).", "r²SCAN single point with electric field gradients on a coarser k-mesh as a check (16 atoms, 480 k-points, spin-polarised): 3.5 min on 16 vCPUs (Intel Xeon).", "r²SCAN single point (16 atoms, 480 k-points, spin-polarised): 49 s on 16 vCPUs (AMD EPYC).", "Together these used 2.5 vCPU-hours."]}}